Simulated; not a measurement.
{"formula": "K4CdNp3O12", "space_group": "Im-3m", "property": "magnetic ground state among collinear orders", "method": {"name": "r²SCAN", "program": "dft", "known_error": "On compounds of Ce, Yb and the actinides in our tests, it told rightly whether a magnet has a net moment or is an antiferromagnet in 29 of 41, and gave moments to 30 of 43 that have no magnetic order."}, "notes": ["The moments are spins alone, and a site's is that within a sphere whose radius is about 0.4 of its atom's shortest bond.", "A label such as O2 counts that element's sites, in the structure's order.", "The values with spin–orbit coupling rest on a further run, with no atom moved and the spins started along c. All the others leave it out. A small change in an actinide's spin doesn't show that the coupling matters little.", "A partly filled 5f shell has several states in r²SCAN, and a calculation can end in one that is up to 0.1 eV per atom above the lowest, with another gap and another ranking of the magnetic orders.", "The moments on neptunium are the spins alone, without the orbital moment, which opposes the spin and is usually as large or larger. The real moments on neptunium, and their order, may be quite different, or they may vanish.", "r²SCAN puts the filled 5f levels of neptunium too high and the empty ones too low, so the real gap may be much wider than r²SCAN's, as it was by 1.5 to 2 eV in our tests of three dioxides.", "With spin–orbit coupling a gap in r²SCAN is usually too narrow, so it needn't be nearer the real one than the gap without."], "caution": "Some of these results are doubtful; see the notes after them.", "structure": {"cell": {"a": 8.5}, "sites": [["K", "8c", 0.25, 0.25, 0.25], ["Cd", "2a", 0, 0, 0], ["Np", "6b", 0, 0.5, 0.5], ["O", "12d", 0.25, 0, 0.5], ["O", "12e", 0.2723, 0, 0]], "relaxed_in": "r²SCAN", "starting_structure": "a calculated one from the Alexandria database"}, "values": {"magnetic_order": "antiferromagnetic", "kind_of_order_is_decided_in_this_method": true, "net_moment_μB_per_formula_unit": 0.0, "site_moments_μB": {"Np": [0.96, -0.96], "O2": [0.04, -0.04]}, "with_spin_orbit": {"sizes_of_spin_moments_μB": {"Np": 0.9}}, "without_it_on_the_same_k_points": {"sizes_of_spin_moments_μB": {"Np": 0.96}}, "list_of_orders": [{"order": "the ground state's order (spins opposed in all of the Np–Np pairs at 4.25 Å)", "energy_meV_per_magnetic_atom": -15.6}, {"order": "spins opposed in 2/3 of the Np–Np pairs at 4.25 Å", "energy_meV_per_magnetic_atom": -11.3}, {"order": "spins opposed in 1/3 of the Np–Np pairs at 4.25 Å", "energy_meV_per_magnetic_atom": -6.3}, {"order": "parallel spins", "energy_meV_per_magnetic_atom": 0}]}, "ground_state": {"method": "r²SCAN", "program": "dft", "energy_above_hull_meV_per_atom": 0}, "notes_on_the_results": {"notes": ["By their coarse meshes of k-points, the list's energies can be several meV off.", "Spins are opposed in all of the Np–Np pairs at 4.25 Å and in none at 6.01 Å. The spins form alternating (111) layers, 2.5 Å apart. The pairs that O bridges at over 140° are Np–O–Np at 4.25 Å (180°), all opposed.", "This is the lowest state found from five collinear starts. The list's distances and energies, per Np, are from rougher runs with fewer k-points, on the structure relaxed from parallel spins. With the full k-points, and relaxed only where that promised a gain, this state lies 15.5 meV per Np below parallel spins. Relaxing this order promised next to no gain, so its structure is the one to which the parallel start relaxed. The list leaves out the state without moments, which lies at +648.", "The ground state's band edges weren't searched for again with spin–orbit coupling, so its gap with that may be too wide."]}}